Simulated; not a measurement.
{"formula": "Eu2H2IBr", "space_group": "P4mm", "property": "magnetocrystalline anisotropy and orbital moments", "method": {"name": "r²SCAN with spin–orbit coupling, in the projected form, by second variation, and then self-consistently", "program": "dft", "known_error": "On insulators of Gd and Eu in our tests, the results that passed our checks missed the measured anisotropy by up to 0.4 meV for each such atom. r²SCAN has no unique form for spins that can tilt. On 60 random magnets with small cells, in the DFT code but with older PAW data and coarser k-meshes, the spin–orbit part in its multicollinear form, which we trust less, differed from the projected form's by a median of 21%, and had the other sign for 6."}, "notes": ["These values belong to the calculated collinear order, which may well not be the real one, and another order would have others.", "The anisotropy field is 2K/M, the magnetic hardness is √(K/μ₀M²), and the bound on the energy product is for a coercivity as large as that field.", "A half-filled f shell has next to no orbital moment, so its own anisotropy is small. In our tests on gadolinium and on compounds of it and of europium, the results that passed our checks missed the measured anisotropy by up to 0.4 meV for each such atom in insulators, in r²SCAN, and by up to 1.8 in metals, in PBEsol. Semilocal functionals put europium's filled f levels too high, so where they come near the Fermi level the miss can be larger. In our tests on its compounds they mostly came so near that no result passed them.", "The anisotropy is for 0 K, and includes the dipolar energy. We haven't tested the orbital moments against measurements.", "An element's sites are numbered as they come in the structure.", "The remaining notes are on the crystal's structure and ground state.", "r²SCAN can make the volume of a compound of divalent Eu 5% too small.", "r²SCAN puts europium's filled 4f states too high, so the real gap may be much wider than r²SCAN's.", "With spin–orbit coupling a gap in r²SCAN+rVV10 is usually too narrow, so it needn't be nearer the real one than the gap without.", "r²SCAN+rVV10 can choose the wrong magnetic order, or give one to a crystal that really has none."], "caution": "The crystal's structure or ground state is in some doubt; see the notes after the results.", "values": {"anisotropy_constant_MJ_per_m3": 1.31, "anisotropy_energy_meV_per_magnetic_atom": 0.55, "easy_axis": "c", "direction_is_clear_of_the_known_error": true, "anisotropy_field_T": 2.7, "magnetic_hardness_parameter": 1.05, "bound_on_the_energy_product_kJ_per_m3": 296, "spin_magnetisation_T": 1.22, "orbital_moments_μB": {"spins along c": {"Eu1": -0.029, "Eu2": -0.045, "I": 0.004}, "spins along a": {"Eu1": -0.023, "Eu2": -0.029, "I": 0.004}}}, "structure": {"cell": {"a": 4.161, "c": 7.729}, "sites": [["Eu", "1a", 0, 0, 0], ["Eu", "1b", 0.5, 0.5, 0.332], ["H", "2c", 0.5, 0, 0.1758], ["I", "1a", 0, 0, 0.536], ["Br", "1b", 0.5, 0.5, 0.8643]], "relaxed_in": "r²SCAN+rVV10", "starting_structure": "a calculated one, made by putting other elements into a structure from the Materials Project or the Crystallography Open Database and relaxing it with the learned potential PET-OMat"}, "ground_state": {"method": "r²SCAN+rVV10", "program": "dft", "energy_above_hull_meV_per_atom": 5, "magnetic_order": "ferromagnetic"}, "notes_on_the_results": {"notes": ["Spin–orbit coupling is added to the collinear state by second variation, and then self-consistently. In r²SCAN the spin moments within atomic spheres are Eu1 6.74, Eu2 6.69 μB. Without spin–orbit coupling, and on a rough k-mesh, the gap is about 0.8 eV. With the coupling, the narrowest in the self-consistent runs is 0.54 eV.", "The easy axis is c. Spins at right angles to it, along a, cost 0.55 meV per magnetic atom more, so K = 1.31 MJ/m³.", "In meV per magnetic atom, the energy along a less that along c is made of +0.59 from spin–orbit coupling in second variation, +0.03 from making it self-consistent and −0.07 from the dipolar fields between the atoms (without a sample's shape). Half the change in each element's spin–orbit energy is Eu +0.63, H +0.00, I −0.01, Br −0.01. That splits what two elements cause together equally between them, and would add up to the first part if second order were exact.", "Orbital moments are means over a site's atoms, projected on orthogonalised (Löwdin) atomic orbitals, in second variation, and positive where parallel to the atom's spin.", "The dipolar part is summed over the spin density of the run without spin–orbit coupling. It leaves out each atom's field on itself, taking an atom to be all the points that lie nearest to it.", "In its projected form, r²SCAN sees the spin density only along the direction that is being tested, so a tilt of the spins away from that direction has no exchange field.", "The finest k-mesh has 1,024 points, with a smearing of 0.05 eV. The directions are compared by their free energies at that smearing. The PAW data and the cutoff, of 561 eV, are the defaults of the DFT code.", "The remaining notes are on the crystal's structure and ground state.", "The crystal's strongest bonds, judged by their lengths, formed layers before its relaxation, and now form a three-dimensional network."]}, "run_times": {"this_property": ["r²SCAN single point (6 atoms, 128 k-points, spin-polarised): 10 s on 8 vCPUs (Intel Xeon).", "NumPy and SciPy, dipolar sum over the spin density: 3 s on 8 vCPUs (Intel Xeon).", "r²SCAN single point with force-theorem magnetic anisotropy, continued from the converged state, 2 runs (6 atoms, 128 k-points, spin-polarised): 23 s and 45 s (1,024-point k-mesh for the non-self-consistent bands) on 8 vCPUs (Intel Xeon).", "r²SCAN+SOC single point, 2 runs (6 atoms, 1,024 k-points, non-collinear): 67 s to 2.6 min each on 8 vCPUs (Intel Xeon).", "Together these used 40 vCPU-minutes."]}}